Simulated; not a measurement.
{"title": "A matched pair for the selective deposition of HfO₂: HfCp₂Me₂, with hexyne as the inhibitor, on Cu(111) and on SiO₂", "precursor": "HfCp₂Me₂ [bis(cyclopentadienyl)dimethylhafnium]", "inhibitor": "hexyne [3-hexyne]", "co-reactant": "H₂O [water]", "series": ["Selective deposition: each precursor, after hexyne [3-hexyne], on two surfaces. The first is bare Cu(111), and the second is amorphous SiO₂ with 4.1 OH per nm²", "Selective deposition: HfCp₂Me₂ [bis(cyclopentadienyl)dimethylhafnium], after each inhibitor, on two surfaces. The first is bare Cu(111), and the second is amorphous SiO₂ with 4.1 OH per nm²"], "method": "Plane-wave PAW DFT, on periodic slabs. Learned potentials quenched any glass and proposed the poses and paths, and r²SCAN+rVV10 refined the lowest, so it gives the structures, bond lengths and charges. The other functionals' energies are single points on those structures, with hybrids only where the slab has a gap. A lower pose or path may exist, and only a few sorts of first reaction were searched. On a layer those were up to three sorts at what is left of the surface, and one attack on the inhibitor.", "known_errors": "Such calculations failed our test of whether they predict a measured selectivity. A kinetic rule, which we fixed beforehand, turned their energies into a call of growth on one surface, on the other, or with no selectivity. It was right for 22 of 50 published cases (44%), where always saying “no selectivity” is right for 25. Of the 25 selective cases it got 6 and had 3 backwards, and it called 9 of the other 25 selective. Where all the functionals agreed it was right for 19 of 38. On 24 further cases it got 11, as does that same guess. This tests the slabs, the energies and that rule together, and says nothing of any one energy's accuracy. The simpler comparisons of rates that are given here weren't tested themselves, and neither they nor the methods' agreement should be read as a forecast of whether or where a film grows. Each surface is one small, ideal patch, which is taken to stay as it is. A rate is that of the most reactive site that was found, however scarce, so a face with few such sites can seem as reactive as one with many. Steps, grain boundaries, dirt, later reactions, the precursor's decomposition in the gas and the growth of nuclei are left out, so a ratio of first steps' rates isn't a film's selectivity. This method's transition states missed our check against measurements: r²SCAN+rVV10 put 18 of 19, mostly of small molecules on silicon and metals, lower against the gas than experiments do, and was off by 0.38 eV on average (76% of their mean size, or 3.7 decades in a rate at 250 °C), and rev-vdW-DF2 by 0.30 eV (59%). A second check judged r²SCAN+rVV10's mean errors by pass marks that we fixed beforehand. Its measurements are mostly of small molecules, and its desorptions mostly of weakly bound ones, near 200 K. The 55 free-energy barriers to desorption from metals were 22% off, mostly too high, which passes, but is no better than guessing one value for all (rev-vdW-DF2 was 30% off, mostly too low, and misses). Without Au and Ag r²SCAN+rVV10's error is 32%, which would miss. The 31 on bare oxides and graphite were 18% off, which passes (rev-vdW-DF2 was 29% off, and misses). The 20 prefactors of desorption were 1.5 decades off, mostly too high, which only just passes, but is no better than guessing one value for all. The 16 free-energy barriers to a first reaction on metals were 26% off, mostly too low, which misses (rev-vdW-DF2 was 26% off, mostly too low, and misses). The 14 free-energy barriers to a layer's decomposition on metals were 51% off, mostly too high, which misses, and is no better than guessing one value for all (rev-vdW-DF2 was 50% off, and misses). The worst was four times too high, in a perfect layer that left its fragments no free site, and 3 more layers gave no value. The 10 chances that a precursor reacts at a collision were 4.2 decades off, too high in 8, which misses, and is no better than guessing one value for all (rev-vdW-DF2 was 4.0 decades off, too high in 8, and misses). About half of those references are our estimates from the dose that saturates a face, whereas the calculation is for its best site. The 12 chances that H₂ or CH₄ reacts at a collision with a metal were 1.6 decades off, too high in 12, which passes (rev-vdW-DF2 was 1.0 decades off, too high in 10, and passes). The 43 full layers' densities were 27% off, which misses. On metals the outcome was right for 42 of 43 molecules that react on heating, and 18 of 27 that leave whole, which misses. Another 5 of its slowest cases hadn't ended. No rate was checked for a precursor of Mo, Ru or Hf, on a native oxide, or for any precursor on a layer. The SiO₂ slab isn't in its lowest form. The values here count from the slab as it was prepared, unless they say otherwise.", "definitions": "Energies are electronic ones, in eV, with no zero-point term. A binding energy, a top and a reaction energy count from the surface and the molecule apart, and are negative where they lie lower. A reaction's top is its highest saddle, or what stands in for one, and its products may lie higher still. Its barrier is that top above the whole molecule's bound state, as it's given. No barrier was searched between that state and the gas or a path's start, so the desorption barrier is taken as the binding's size. A reaction's values are those of the site where its path was followed, and its product may lie lower at another. A table of the fastest reaction's rates takes each method's own fastest at each temperature. But on a layer each reaction's way in from the gas was followed too, and gives the top where it's the harder step. A layer's loss counts from the intact layer, with any co-reactant apart. It's that of one of the better-held molecules, so a weaker one may go sooner, and the last ones later. A method that has no value for it is given r²SCAN+rVV10's in the fates. Those and the uptakes are a freshly dosed layer's, before any co-reactant. A star marks what is bound to the surface, and ·H a molecule or ligand that has taken up a hydrogen.", "rates": {"about": "Rates are by transition-state theory, from each named method's energies on r²SCAN+rVV10's structures, with a value for each temperature. The spread is the range of the methods' logarithms. rev-vdW-DF2 and optB88-vdW are close kin, so their agreement shows little. Gases are ideal, with their translation, rigid rotation, symmetry number and spin. Calculated vibrations are r²SCAN+rVV10's harmonic ones, of the whole molecule and of the surface's light atoms that it engages. A small imaginary one counts as real, and any under 50 cm⁻¹ is raised to that. Estimated vibrations come from a rule of ours, which turns a gas's rigid motions into soft vibrations and is fitted to calculated ones, so their prefactors are only typical ones. On 919 calculated states, most of them outside that fit, it misses the free energy's thermal part by 12% on average (about 13-fold in a rate at 280 °C), and by far more with bulky ligands, so it's shifted to match a like calculated state where there is one. For a bulky precursor that is bonded or reacting on an insulator's layer, that shift instead comes from fits of ours to how tightly its structure is held, made on about 4,000 calculated states. With each face left out in turn, they miss those states' thermal part by 5% on average (about threefold in a rate at 250 °C). They're less sure in the most crowded states, and at a top that is no saddle. On a conductor's layer the same fits are used, and are less sure, since they were made on insulators. They're corrected there by half of their mean miss on the clean face, for that precursor or else for others. Every site is taken to cover 0.2 nm², to match the calculated one, to ignore its neighbours and to trap each molecule that strikes it while it's empty. Desorption follows from that by detailed balance. “At once” marks a constant over kT/h, about 10¹³ s⁻¹, where this theory fails and no spread is given. A reaction's rate is how fast an unreacted site is converted for good, if that were its only reaction. A product can fall back until its by-product leaves, or until a further step uses it up, which is assumed to take a second. Only the time that a site spends unreacted is counted, so a rate can exceed that step's. A layer's group that leaves as a molecule counts as lost only once it's in the gas. An H atom that splits off an arriving molecule on a metal is assumed not to return. The rate includes the wait for a molecule, so it can't exceed the collisions, and methods that all reach that limit may still differ on the barrier. Tunnelling, other conformers and a weakly bound molecule's free gliding are left out, so the spread isn't the whole error. These are single steps on an ideal face, and not rates of growth.", "celsius": [150, 250, 350], "pressures_Pa": {"precursor": 10, "inhibitor": 100, "co-reactant": 100}}, "surfaces": {"Cu(111)": {"is": "bare Cu(111)", "work_function_eV": {"r²SCAN+rVV10": 4.93}}, "SiO₂": {"is": "amorphous SiO₂ with 4.1 OH per nm²", "note": "This is one patch of 1.5 nm² of one glass, whose sites differ from each other and from other patches'. It has strained small rings, and hollows about 5 Å deep.", "slab's_band_edges_from_the_vacuum_eV": {"r²SCAN+rVV10": {"highest_filled": -8.15, "lowest_empty": -1.93}, "HSE06-D3(BJ)": {"highest_filled": -9.09, "lowest_empty": -1.75}}}}, "precursor_on_the_clean_surfaces": {"Cu(111)": {"cell": "0.88 nm², 64 atoms before the gas, 4×4 k-points and 510 eV", "whole_molecule": {"shortest_distances_Å": {"its H to the face's Cu": 1.99}, "bader_charge_of_the_bound_molecule_e": 0.03, "binding_energy_eV": {"r²SCAN+rVV10": -0.93, "rev-vdW-DF2": -0.69, "optB88-vdW": -0.87, "spread": "0.24 eV (26%)"}, "vibrations": "calculated", "desorption": {"log10_prefactor_per_second_at_250_C": 17.3, "log10_rate_constant_per_second": {"r²SCAN+rVV10": [7.1, 9.0, 10.4], "rev-vdW-DF2": [9.9, 11.3, 12.3], "optB88-vdW": [7.8, 9.7, 10.9], "spread": [2.8, 2.3, 1.9]}}}, "fastest_reaction_by_r²SCAN+rVV10_at_250_C": {"equation": "HfCp₂Me₂ → C₁₂H₁₅Hf* + H*, by C–H scission", "doubts": ["Some of these results are doubtful; see the notes after them."], "sort": "scission of one of its C–H bonds", "lengths_at_its_top_Å": {"C–H, parting": 1.7}, "bader_charge_of_the_gas's_atoms_at_its_end_e": -0.74, "reaction_energy_eV": {"r²SCAN+rVV10": -0.82, "rev-vdW-DF2": -0.26, "optB88-vdW": -0.34, "spread": "0.56 eV (68%)"}, "vibrations": "calculated", "log10_prefactor_per_second_at_250_C": 12.9, "notes_on_the_results": {"doubts": ["By r²SCAN+rVV10 at 250 °C its H could return within a second, so its rate holds only if that H is carried off.", "Its reaction energy is that of a lower form of the product, to which no way was calculated."]}}, "other_reactions": [{"equation": "HfCp₂Me₂ → HfC₁₁H₁₃* + CH₃*", "doubts": ["Some of these results are doubtful; see the notes after them."], "r²SCAN+rVV10": {"reaction_energy_eV": -0.92}, "notes_on_the_results": {"doubts": ["Its top is a constrained structure, and no saddle.", "At 250 °C its product mostly falls back.", "On its path the molecule comes near its periodic image, so the values include that contact."]}}, {"equation": "HfCp₂Me₂ → Hf(C₅H₅)₂Me* + Me*", "doubts": ["Its top is the highest structure on the lowest way through all that DFT's search calculated, and may be no true saddle.", "Some of these results are doubtful; see the notes after them."], "r²SCAN+rVV10": {"reaction_energy_eV": -0.95}, "notes_on_the_results": {"doubts": ["At 250 °C its product mostly falls back.", "Its top has no imaginary vibration among the atoms that were moved, so it's very flat, or needs more of the face to move."]}}, {"equation": "HfCp₂Me₂ → Hf(C₅H₅)Me₂* + C₅H₅*", "doubts": ["Some of these results are doubtful; see the notes after them."], "r²SCAN+rVV10": {"reaction_energy_eV": -0.96}, "notes_on_the_results": {"doubts": ["At 250 °C its product mostly falls back.", "On its path the molecule comes near its periodic image, so the values include that contact."]}}]}, "SiO₂": {"cell": "1.45 nm², 101 atoms before the gas, 1×1 k-points and 540 eV", "whole_molecule": {"shortest_distances_Å": {"its C to the face's H": 2.1}, "bader_charge_of_the_bound_molecule_e": 0.06, "binding_energy_eV": {"r²SCAN+rVV10": -1.2, "rev-vdW-DF2": -1.09, "optB88-vdW": -1.44, "HSE06-D3(BJ)": -1.35, "ωB97M-V": -1.3, "spread": "0.35 eV (29%)"}, "vibrations": "calculated", "desorption": {"log10_prefactor_per_second_at_250_C": 18.1, "log10_rate_constant_per_second": {"r²SCAN+rVV10": [5.3, 7.8, 9.4], "rev-vdW-DF2": [6.6, 8.9, 10.3], "optB88-vdW": [2.4, 5.5, 7.5], "HSE06-D3(BJ)": [3.4, 6.3, 8.2], "ωB97M-V": [4.1, 6.8, 8.6], "spread": [4.2, 3.4, 2.8]}}}, "fastest_reaction_by_r²SCAN+rVV10_at_250_C": {"equation": "O–H* + HfCp₂Me₂ → O–Hf(C₅H₅)₂Me* + CH₄", "doubts": ["Some of these results are doubtful; see the notes after them."], "sort": "exchange of its Me with the face's O–H", "lengths_at_its_top_Å": {"O–H, parting": 1.31, "Hf–C, parting": 2.43, "H–C, forming": 1.32, "Hf–O, forming": 3.58}, "reaction_energy_with_the_by_product_in_the_gas_eV": {"r²SCAN+rVV10": -2.51, "rev-vdW-DF2": -2.42, "optB88-vdW": -2.74, "HSE06-D3(BJ)": -2.58, "ωB97M-V": -2.59, "spread": "0.32 eV (13%)"}, "desorption_barrier_of_the_by_product_eV": {"r²SCAN+rVV10": 0.16, "rev-vdW-DF2": 0.15, "optB88-vdW": 0.22, "HSE06-D3(BJ)": 0.18, "ωB97M-V": 0.18, "spread": "0.07 eV (44%)"}, "vibrations": "calculated", "log10_prefactor_per_second_at_250_C": 12.4, "notes_on_the_results": {"doubts": ["Another proposed path, which might be lower, came to nothing in DFT."]}}, "other_reactions": [{"equation": "O–H* + HfCp₂Me₂ → O–Hf(C₅H₅)Me₂* + CpH", "doubts": ["Some of these results are doubtful; see the notes after them."], "r²SCAN+rVV10": {"reaction_energy_with_the_by_product_in_the_gas_eV": -0.49}, "notes_on_the_results": {"doubts": ["Its saddle is very loose, or another motion's."]}}]}}, "inhibitor_on_the_clean_surfaces": {"Cu(111)": {"cell": "0.88 nm², 64 atoms before the gas, 4×4 k-points and 510 eV", "whole_molecule": {"shortest_distances_Å": {"its C to the face's Cu": 2.06}, "its_most_stretched_bond": "C–C, by 14%", "bader_charge_of_the_bound_molecule_e": -0.64, "binding_energy_eV": {"r²SCAN+rVV10": -1.9, "rev-vdW-DF2": -1.41, "optB88-vdW": -1.36, "spread": "0.54 eV (28%)"}, "vibrations": "calculated", "desorption": {"log10_prefactor_per_second_at_250_C": 18.7, "log10_rate_constant_per_second": {"r²SCAN+rVV10": [-3.5, 0.7, 3.6], "rev-vdW-DF2": [2.3, 5.4, 7.5], "optB88-vdW": [3.0, 6.0, 8.0], "spread": [6.5, 5.3, 4.4]}}}, "fastest_reaction_by_r²SCAN+rVV10_at_250_C": {"equation": "hexyne → C₆H₉* + H*, by C–H scission", "doubts": ["Some of these results are doubtful; see the notes after them."], "sort": "scission of one of its C–H bonds", "lengths_at_its_top_Å": {"C–H, parting": 1.68}, "bader_charge_of_the_gas's_atoms_at_its_end_e": -0.85, "reaction_energy_eV": {"r²SCAN+rVV10": -1.31, "rev-vdW-DF2": -0.74, "optB88-vdW": -0.63, "spread": "0.68 eV (52%)"}, "vibrations": "calculated", "log10_prefactor_per_second_at_250_C": 13.7, "notes_on_the_results": {"doubts": ["By r²SCAN+rVV10 at 250 °C its H could return within a second, so its rate holds only if that H is carried off.", "Its reaction energy is that of a lower form of the product, to which no way was calculated."]}}}}, "inhibitor_layers": {"Cu(111)": {"form": "a layer of C₆H₉ from hexyne, held by C–Cu bonds (hexyne → C₆H₉* + ½ H₂)", "molecules_in_the_cell": 4, "molecules_per_nm2": 2.7, "height_Å": 4.5, "bonds_to_the_face": {"C–Cu": {"for_each_molecule": 7.0, "mean_Å": 2.12}}, "share_of_the_face_hidden_from_above": 0.88, "widest_opening_from_above_Å": 2.2, "widest_opening_with_one_missing_Å": 3.4, "energy_of_adding_the_first_eV": {"r²SCAN+rVV10": -0.95, "rev-vdW-DF2": -0.55, "optB88-vdW": -0.5, "spread": "0.45 eV (47%)"}, "loss_by_H₂O": {"equation": "C₆H₉* + H₂O → hexyne + OH*", "doubts": ["Some of these results are doubtful; see the notes after them."], "reaction_energy_with_the_by_product_in_the_gas_eV": {"r²SCAN+rVV10": 0.67, "rev-vdW-DF2": 0.56, "optB88-vdW": 0.51, "spread": "0.16 eV (24%)"}, "vibrations": "calculated", "log10_rate_per_molecule_per_second": {"r²SCAN+rVV10": [-1.1, -0.1, 0.2], "rev-vdW-DF2": [-1.7, -1.1, -0.7], "optB88-vdW": [-1.3, -0.7, -0.4], "spread": [0.6, 1.0, 0.9]}, "notes_on_the_results": {"doubts": ["A stretch of its way has no located saddle, and a higher one may lie there.", "The layer is crowded, in that its weakest molecule gains 0.4 eV less than a lone one in r²SCAN+rVV10. Any one molecule's loss can relieve that, so a fast loss may only thin the layer."]}}}, "SiO₂": {"form": "a layer of C₆H₁₁ from hexyne, held by C–O bonds, in place of some of the face's H (hexyne + H* → C₆H₁₁*)", "doubts": ["Some of these results are doubtful; see the notes after them."], "molecules_in_the_cell": 5, "molecules_per_nm2": 3.4, "height_Å": 4.4, "bonds_to_the_face": {"C–O": {"for_each_molecule": 1.0, "mean_Å": 1.39}}, "share_of_the_face_hidden_from_above": 0.94, "widest_opening_from_above_Å": 1.2, "widest_opening_with_one_missing_Å": 4.1, "face's_protons_left_in_the_cell": {"O–H": 1}, "energy_of_adding_the_first_eV": {"r²SCAN+rVV10": -1.68, "rev-vdW-DF2": -1.61, "optB88-vdW": -1.79, "HSE06-D3(BJ)": -1.78, "ωB97M-V": -1.64, "spread": "0.18 eV (11%)"}, "notes_on_the_results": {"doubts": ["By r²SCAN+rVV10 this form wouldn't be taken up in 100 s at 100 Pa and then stay for a second, between 100 and 300 °C, so the layer may not form.", "The layer with a hole lies 0.3 eV above the best packing of as many molecules, and one of its face's atoms is 1.6 Å from its place on the clean face. So the hole may be more reactive than a site that was never filled."]}}}, "precursor_on_a_full_layer": {"Cu(111)": {"note": "These take the layer as given, though r²SCAN+rVV10 doesn't show it to stay at 150 °C.", "cell": "1.48 nm², with 168 atoms in the slab and its layer, 2×2 k-points and a cutoff of 510 eV", "not_searched": ["No attack on the inhibitor was searched, since none of the usual sorts suits it and this precursor.", "The clean face's reaction HfCp₂Me₂ → C₁₂H₁₅Hf* + H*, by C–H scission wasn't searched here.", "The clean face's reaction HfCp₂Me₂ → Hf(C₅H₅)Me₂* + C₅H₅* wasn't searched here."], "whole_molecule": {"shortest_distances_Å": {"its Hf to an inhibitor's H": 3.36}, "height_of_its_Hf_above_the_undisturbed_layer's_highest_heavy_atom_Å": 2.9, "bader_charge_of_the_bound_molecule_e": 0.01, "binding_energy_eV": {"r²SCAN+rVV10": -0.58, "rev-vdW-DF2": -0.5, "optB88-vdW": -0.74, "spread": "0.24 eV (41%)"}, "vibrations": "estimated", "desorption": {"log10_rate_constant_per_second": {"r²SCAN+rVV10": [12.2, "at once", "at once"], "rev-vdW-DF2": ["at once", "at once", "at once"], "optB88-vdW": [10.3, 11.7, 12.7]}}}, "other_reactions": [{"equation": "HfCp₂Me₂ → HfC₁₁H₁₃* + CH₃*", "doubts": ["Its way in between the inhibitors wasn't followed all the way from the gas, and may have a higher point.", "Some of these results are doubtful; see the notes after them."], "r²SCAN+rVV10": {"reaction_energy_eV": 2.74}, "notes_on_the_results": {"doubts": ["At 250 °C its product mostly falls back.", "Its saddle wasn't followed down to the reactants and the products.", "The search drew one of the face's own Cu atoms 3.9 Å up, and the energies include that. No barrier to that was calculated.", "The search drew one of the face's own Cu atoms 3.4 Å up in the products, and the energies include that. No barrier to that was calculated."]}}]}, "SiO₂": "It wasn't calculated, since this layer isn't shown to stay at any of these temperatures, by any of the methods."}, "precursor_on_a_layer_with_one_molecule_missing": {"Cu(111)": "Its search failed, or found no lasting reaction though the full layer's did, so no value is given.", "SiO₂": "It wasn't calculated, since this layer isn't shown to stay at any of these temperatures, by any of the methods."}, "comparison": {"about": "These are calculated steps on ideal slabs, and no forecast of whether or where a film grows, even where the methods agree. A rule that we built on such steps called 22 of 50 published cases of selective deposition rightly (44%), where always saying “no selectivity” gets 25. What follows comes from the same states as the rates above. The precursor's uptake is how often an empty site gains it for at least a second. Where the bound molecule stays that long, every collision is assumed to count, less any that a calculated saddle before that state turns back. Otherwise it's the collisions times the chance of its likeliest reaction that leaves its central atom there. It has a range where a product can fall back or carry that atom off, or where the whole molecule, if it ignored its neighbours, would fill most sites but leaves within a second, as the further step that uses that state up takes a second or no time. Where r²SCAN+rVV10 has a by-product leave within that second, its calculated exit is the further step, and gives no range. By our own criterion the inhibitor stays where a lone molecule takes the layer's form within 100 s at 100 Pa, and then can't return to the gas within a second. A form that loses an H to a metal, or an acidic one to a bare metallic nitride's N or a metal's adsorbed O (whose hop to the metal is assumed), stays instead unless it's over 0.2 eV uphill in free energy, with that H adsorbed or gone as H₂ at 0.1 Pa, and always where we lack the H's energy. The layer is then taken to be complete, unless heat removes one of its molecules, or takes one over the top of a scission on a metal (other than a β hydrogen's), within a second, which may only thin it, and the precursor then has no rate. Nor has it where a form that wouldn't last crosses such a top, or loses one of two fragments other than H, sooner than it returns to the gas. Otherwise, where no form stays the surface is taken to be clean, though a few molecules may still break there, and where only another form does, whose layer wasn't calculated, the precursor has no rate. A layer is full by our own cut-off on what a further molecule gains, and a missing molecule's site is as it was before the inhibitor came. Further bonds, cross-links and reactions of a molecule's leftover ligands are left out, and only a few sorts of loss were searched. A form that has given off a by-product is assumed not to return, though on a hydroxylated oxide it might, by taking a neighbouring OH's proton.", "the_inhibitor's_fate": {"Cu(111)": {"note": "These leave out its decomposition, which has no calculated rate.", "r²SCAN+rVV10": ["stays in another form", "stays unless it decomposes", "stays unless it decomposes"], "rev-vdW-DF2": ["stays but may not fill its layer", "stays but may not fill its layer", "stays only if its by-product can't return"], "optB88-vdW": ["stays but may not fill its layer", "stays only if its by-product can't return", "stays only if its by-product can't return"]}, "SiO₂": {"r²SCAN+rVV10": ["reacts too slowly to stay", "reacts too slowly to stay", "reacts too slowly to stay"], "rev-vdW-DF2": ["reacts too slowly to stay", "reacts too slowly to stay", "reacts too slowly to stay"], "optB88-vdW": ["reacts too slowly to stay", "reacts too slowly to stay", "reacts too slowly to stay"], "HSE06-D3(BJ)": ["reacts too slowly to stay", "reacts too slowly to stay", "reacts too slowly to stay"], "ωB97M-V": ["reacts too slowly to stay", "reacts too slowly to stay", "reacts too slowly to stay"]}}, "log10_of_the_precursor's_uptake_on_Cu(111)_over_that_on_SiO₂": {"without the inhibitor": {"r²SCAN+rVV10": ["-6.3 to -2.3", "-5.9 to -3.0", "-5.4 to -3.1"], "rev-vdW-DF2": ["-10.5 to -6.8", "-9.3 to -6.6", "-8.2 to -6.1"], "optB88-vdW": ["-9.4 to -5.5", "-8.5 to -5.6", "-7.8 to -5.6"], "spread": [4.5, 3.6, 3.0]}}, "at_250_C": {"the inhibitor": "By r²SCAN+rVV10, on Cu(111) the inhibitor stays unless it decomposes, and on SiO₂ it reacts too slowly to stay. On Cu(111) the layer's form lasts only if the H that it loses is carried off. On Cu(111) H₂O removes a better-held molecule of the layer in very roughly 10^0 s (C₆H₉* + H₂O → hexyne + OH*, +0.7 eV), which may only thin it, as it's crowded. What that leaves can differ from the calculated gap. On Cu(111) no rate is given for the layer's loss by heat.", "without the inhibitor": "By r²SCAN+rVV10, on Cu(111) the precursor is taken up by reacting (HfCp₂Me₂ → C₁₂H₁₅Hf* + H*, by C–H scission), at about 10^-2 s⁻¹, or at very roughly 10^1 s⁻¹ if the product of another path (HfCp₂Me₂ → Hf(C₅H₅)₂Me* + Me*), which can fall back, is used up at once. On Cu(111) that holds only if the H that it loses doesn't return, which is unlikely unless it reacts further, as the step is uphill in free energy even with that H gone as H₂. On SiO₂ the precursor is taken up by reacting (O–H* + HfCp₂Me₂ → O–Hf(C₅H₅)₂Me* + CH₄), at about 10^4 s⁻¹. Its calculated uptake is at least tenfold faster on SiO₂ by all 3 methods."}}, "run_times": {"about": "Measured hours of all the calculations that this pair draws on, most of which other records share. A card is a GPU.", "programs": ["dft", "dft", "PET-MAD-S 1.6.0", "dft-python", "simple-dftd3 1.7"], "r²SCAN+rVV10": {"core_hours": 2136.99, "card_hours": 0.28}, "rev-vdW-DF2": {"core_hours": 171.7}, "optB88-vdW": {"core_hours": 190.1}, "HSE06-D3(BJ)": {"core_hours": 0.34, "card_hours": 0.15}, "ωB97M-V": {"core_hours": 1.16, "card_hours": 0.29}, "searches, and other runs": {"core_hours": 594.44, "card_hours": 0.24}}}